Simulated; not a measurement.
{"formula": "ScHf2NiIr2Al3", "space_group": "Amm2", "property": "surface energy and work function", "of": {"face": "(1 0 2)", "terminations": ["NiAl, with Sc at 0.45 Å beneath it as cut", "2 Ir, with 2 Hf at 0.23 Å beneath it as cut"]}, "method": {"name": "r²SCAN on a slab", "program": "dft", "known_error": "In our r²SCAN tests, work functions were 0.2 eV too low on average and up to 0.7 (37 faces of 16 crystals), and five elements' mean surface energies within 21% of measurement; compounds' are untested."}, "notes": ["The slab has no spin, so any moment that Ni would take up at the face is left out.", "The surface stress is rough: in our test on one face of a metal, it went from 0.8 to 1.9 N/m with the mesh and the thickness.", "The slab's two sides differ, so its energy and stress are their means, and any pair of numbers is in the order of the terminations.", "The slab is bare and stoichiometric. A learned potential (PET-OMat) chose its cut and starting positions, from which r²SCAN relaxed it, with its middle held. A reconstruction may have been missed, and no other thickness was tried.", "The values leave out spin–orbit coupling."], "values": {"mean_surface_energy_J_per_m2": 1.82, "work_function_eV": [4.3, 4.21], "mean_tensile_surface_stress_averaged_over_directions_N_per_m": 1.5, "outer_atoms_move_out_from_slab_middle_A": [{"Ni": -0.25, "Al": -0.12}, {"Ir": -0.11}]}, "structure": {"cell": {"a": 3.359, "b": 12.356, "c": 7.141}, "sites": [["Sc", "2a", 0, 0, 0], ["Hf", "4d", 0, 0.2012, 0.3957], ["Ni", "2a", 0, 0, 0.5895], ["Ir", "4e", 0.5, 0.1696, 0.0988], ["Al", "2b", 0.5, 0, 0.343], ["Al", "4e", 0.5, 0.123, 0.7222]], "relaxed_in": "r²SCAN", "starting_structure": "a calculated one from the Open Quantum Materials Database", "slab": {"atoms": 45, "thickness_A": 12.2, "surface_cell": {"a": 7.89, "b": 7.89, "gamma": 76.9}}}, "ground_state": {"method": "r²SCAN", "program": "dft", "energy_above_hull_meV_per_atom": 28, "magnetic_order": "none"}, "notes_on_the_results": {"notes": ["The cut breaks 9.9 Hf–Al (3.01 to 3.03 Å), 6.6 Hf–Ir (2.73 Å), 5.0 Ni–Al (2.43 to 2.46 Å), 5.0 Sc–Al (2.97 to 3.01 Å), 3.3 Hf–Hf (3.36 Å), 3.3 Ir–Al (2.75 Å), 3.3 Sc–Ir (2.78 Å), 1.7 Sc–Ni (2.93 Å) and 1.7 Sc–Sc (3.36 Å) bonds per nm², for the two new faces together."]}, "run_times": {"this_property": ["The learned potential PET-OMat, first guess at the structure, which DFT may not use (9 atoms): 10 s on 4 vCPUs (AMD EPYC).", "The learned potential PET-OMat, screening and relaxations of candidate slabs, 3 runs (at most 112 atoms): from 62 s (1 face) to 4.4 min (12 faces) on 16 vCPUs (AMD EPYC), summing to 6.5 min.", "r²SCAN relaxation in a fixed cell, 5 runs (cell with vacuum): from 59 s (27 atoms, 66 k-points, 5 steps) to 4.2 min (54 atoms, 33 k-points, 6 steps) on 16 vCPUs, summing to 13 min.", "r²SCAN single point, 10 runs: from 27 s (9 atoms, 1,496 k-points) to 4.8 min (54 atoms, 68 k-points, cell with vacuum) on 16 vCPUs, summing to 17 min.", "Together these used 9.7 vCPU-hours.", "These runs were for 5 cuts of its faces together."]}}